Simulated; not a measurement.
{"formula": "C20H18CdN2O10", "space_group": "P-1", "property": "Bader charges", "method": {"name": "r²SCAN+rVV10, with Bader's analysis of the density", "program": "our DFT code", "known_error": "In our tests on over 100 crystals, our DFT code's and VASP's mean charges of an element differed by 0.01 e in the median, and by about 0.3 e at most, in perchlorates, where our DFT code's match a calculation with all the electrons."}, "notes": ["Sites are numbered by element in the order of the structure's list, and are given only where an element's atoms differ by 0.05 e or more.", "A Bader charge is not an oxidation state: in a salt it's usually smaller, and in an alloy it also counts how the atoms share the space.", "Our own script averages the atoms' charges, and gives any maximum of the density on a bond between two like atoms of a non-metal or metalloid to those atoms.", "The remaining notes are on the crystal's structure and ground state.", "The gap in r²SCAN+rVV10 is typically 20 to 30% too narrow, by our tests."], "values": {"mean_charges_e": {"N": -1.38, "H": 0.28, "Cd": 1.41, "C": 0.44, "O": -1.25}, "charges_of_unlike_sites_e": {"H1": 0.03, "H2": 0.06, "H3": 0.11, "H4": 0.64, "H5": 0.64, "H6": 0.13, "H7": 0.55, "H8": 0.16, "H9": 0.19, "C1": 0.82, "C2": 0.8, "C3": 0.02, "C4": 0.88, "C5": 0.92, "C6": -0.01, "C7": 0.01, "C8": 0.04, "C9": 0.46, "C10": 0.5}, "mean_basin_volumes_Å3": {"N": 14.1, "H": 4.5, "Cd": 14.8, "C": 9.3, "O": 17.6}}, "structure": {"cell": {"a": 7.815, "b": 8.058, "c": 8.281, "alpha": 84.93, "beta": 71.61, "gamma": 86.08}, "sites": [["N", "2i", 0.4489, 0.7743, 0.6341], ["H", "2i", 0.0658, 0.5992, 0.6165], ["H", "2i", 0.0991, 0.6517, 0.3964], ["H", "2i", 0.2042, 0.3175, 0.703], ["H", "2i", 0.2995, 0.1711, -0.0298], ["H", "2i", 0.3007, 1.0117, 0.0946], ["H", "2i", 0.3419, 0.5198, 0.1814], ["H", "2i", 0.3299, 0.8495, 0.6653], ["H", "2i", 0.3933, 0.6851, 0.8855], ["H", "2i", 0.4909, 0.1402, 0.6194], ["Cd", "1a", 0, 0, 0], ["C", "2i", 0.0426, 0.6076, 0.0325], ["C", "2i", 0.0533, 0.9709, 0.5983], ["C", "2i", 0.0846, 0.5481, 0.4935], ["C", "2i", 0.1283, 0.4435, 0.9842], ["C", "2i", 0.129, 0.9856, 0.4113], ["C", "2i", 0.2506, 0.4352, 0.4485], ["C", "2i", 0.2909, 0.324, 0.5723], ["C", "2i", 0.3662, 0.4355, 0.2815], ["C", "2i", 0.4447, 0.2225, 0.5291], ["C", "2i", 0.4857, 0.6743, 0.758], ["O", "2i", 0.0954, 0.7365, 0.0738], ["O", "2i", 0.1211, 0.9341, 0.717], ["O", "2i", 0.2872, 0.0486, 0.9818], ["O", "2i", 0.2821, 0.3779, 0.9632], ["O", "2i", 0.2827, 0.9681, 0.308]], "relaxed_in": "r²SCAN+rVV10", "starting_structure": "a measured one from the Crystallography Open Database"}, "ground_state": {"method": "r²SCAN+rVV10", "program": "our DFT code", "energy_above_hull_meV_per_atom": 238, "magnetic_order": "none"}, "run_times": {"this_property": ["Our DFT code, r²SCAN+rVV10 single point with Bader charges (51 atoms, 80 k-points): 33 s on 16 vCPUs (AMD EPYC)."]}}